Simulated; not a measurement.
{"material": "amorphous Al₀.₅Si₀.₅O₁.₂₇N₀.₃₂ on GaN", "family": "amorphous insulators on GaN and silicon carbide", "design": {"channel": "GaN", "host": "Al", "guest": "Si", "share": 0.5, "nitrogen": 0.2}, "what": "one cell of amorphous Al₀.₅Si₀.₅O₁.₂₇N₀.₃₂", "formula": "Al24N16O60Si24", "method": "Quenched from the melt with the learned potential PET-MAD, which also gave the vibrations, and relaxed with its cell in r²SCAN (our DFT code). The gap with vibrations is from one snapshot, so its difference from the gap at rest is noisy. A gap is at Γ. It passes over one filled level for every 20 anions, and up to as many empty ones that are spread over fewer than ten atoms. The optical permittivity is from r²SCAN in VASP.", "check_against_measurements": {"summary": "Barriers for holes were compared with 18 photoemission values from three groups, mostly of simple oxides on GaN. A change of insulator within one group's values was 0.63 eV off, against 1.03 eV for predicting no change, but among the metal oxides alone it was hardly better than predicting no change. Barriers for electrons failed the same check (1.6 eV off, no better than no change), and oxynitrides, the interface's own dipole and the other properties are unchecked.", "properties": {"barrier for holes": {"bar": "missed, with an error in a change of 0.63 eV, where 0.5 was allowed and predicting no change gives 1.03", "least_change_taken_as_resolved": "0.65 eV"}}, "failed": {"barrier for electrons": "an error in a change of 1.63 eV, against a bar of 0.50 and 1.60 for predicting no change"}}, "known_limit": "Against 12 measured cases on GaN and SiC, ten of this method's conduction edges were within about 0.8 eV, as often high as low. MgO's was about 3 eV too low, and that of an oxide of Al and Ti 1.5 eV too high. So a change in the barrier for electrons between insulators was no better than predicting none.", "caveats": ["By our own rule, a cell is partly crystallised if its cations' strongest Bragg peak is over half a perfect crystal's. Glassy ones have 0.15 to 0.4 of it, and some lie between.", "The hybrid's gaps of these glasses can miss those of real films by about 2 eV either way. Silica's is 9.9 eV against a measured 8.9 (Afanas'ev and Stesmans, 2000), and MgO's barriers on GaN are 2.3 eV for holes and 0.1 for electrons, against a measured 1.2 and 2.8 (Supardan and colleagues, 2019)."], "quench_ps": 13.8, "partly_crystallised": false, "density_g_cm3": 2.543, "optical_permittivity_zz": 2.608, "gap_ev": {"r2scan": 4.186, "hse06": 5.177, "dielectric_dependent_pbe0": 7.169, "dielectric_dependent_pbe0_with_vibrations": 7.409}, "cations": {"Al": {"anions_around": 4.083, "median_bond_angstrom": 1.816}, "Si": {"anions_around": 4.042, "median_bond_angstrom": 1.656}}, "largest_force_left_ev_angstrom": 0.02, "structure_from_learned_potential": {"lattice_angstrom": [[11.82, 0.0, 0.0], [0.0, 11.82, 0.0], [0.0, 0.0, 11.82]], "sites_fractional": [["Al", 0.3377, 0.4841, 0.7553], ["Al", 0.739, 0.7769, 0.3542], ["O", 0.4654, 0.9762, 0.757], ["Al", 0.4581, 0.2625, 0.4094], ["N", 0.37, 0.4066, 0.3985], ["O", 0.7515, 0.545, 0.8955], ["O", 0.5165, 0.0203, 0.5419], ["Si", 0.7781, 0.1161, 0.669], ["Si", 0.5366, 0.054, 0.6757], ["O", 0.9436, 0.0396, 0.374], ["Si", 0.4564, 0.4577, 0.5111], ["O", 0.3702, 0.1562, 0.1243], ["Al", 0.9966, 0.5188, 0.6133], ["N", 0.0363, 0.3726, 0.6492], ["N", 0.3545, 0.1547, 0.453], ["N", 0.1589, 0.3032, 0.4554], ["Al", 0.6538, 0.3459, 0.6239], ["Si", 0.1575, 0.7027, 0.7508], ["N", 0.3594, 0.7037, 0.0212], ["Si", 0.7071, 0.2793, 0.2797], ["O", 0.1795, 0.0165, 0.0763], ["O", 0.9487, 0.5853, 0.9981], ["O", 0.1364, 0.0907, 0.5251], ["O", 0.6715, 0.0415, 0.7069], ["Si", 0.3895, 0.0129, 0.4877], ["Si", 0.2704, 0.8477, 0.3341], ["O", 0.1642, 0.5121, 0.3513], ["O", 0.2253, 0.7586, 0.4259], ["Al", 0.1179, 0.7476, 0.5284], ["O", 0.2734, 0.639, 0.7958], ["O", 0.0745, 0.9886, 0.7596], ["Al", 0.4025, 0.8319, 0.0947], ["Al", 0.5134, 0.1497, 0.1682], ["O", 0.1765, 0.2295, 0.0393], ["O", 0.0278, 0.8085, 0.0966], ["Al", 0.8915, 0.8932, 0.5853], ["O", 0.5747, 0.1969, 0.0432], ["O", 0.9579, 0.5384, 0.2497], ["Si", 0.1433, 0.3236, 0.7266], ["Si", 0.0292, 0.539, 0.3629], ["O", 0.5048, 0.8172, 0.1948], ["O", 0.3521, 0.5895, 0.2188], ["O", 0.5258, 0.3351, 0.5289], ["Al", 0.9956, 0.8726, 0.818], ["O", 0.9448, 0.2239, 0.4991], ["Al", 0.433, 0.5247, 0.3132], ["O", 0.7566, 0.5667, 0.1179], ["Si", 0.025, 0.3338, 0.5107], ["O", 0.1936, 0.805, 0.6662], ["O", 0.3224, 0.1286, 0.8781], ["N", 0.0418, 0.8883, 0.5394], ["N", 0.7218, 0.417, 0.3149], ["O", 0.153, 0.9361, 0.3105], ["Si", 0.0863, 0.1358, 0.0723], ["O", 0.2058, 0.4306, 0.7778], ["Al", 0.8104, 0.5352, 0.2491], ["O", 0.1612, 0.6161, 0.0874], ["O", 0.1074, 0.226, 0.808], ["O", 0.3975, 0.5011, 0.6229], ["Al", 0.2879, 0.2861, 0.1118], ["Al", 0.3711, 0.21, 0.7712], ["Al", 0.8916, 0.0928, 0.2368], ["O", 0.4211, 0.5385, 0.8748], ["Si", 0.7064, 0.2223, 0.0219], ["O", 0.623, 0.8598, 0.3731], ["Si", 0.8679, 0.6632, 0.4876], ["Al", 0.0575, 0.6811, 0.0047], ["O", 0.0051, 0.6686, 0.4314], ["O", 0.5753, 0.4263, 0.969], ["O", 0.7525, 0.3178, 0.9348], ["O", 0.8254, 0.7982, 0.4883], ["N", 0.7673, 0.6189, 0.3912], ["O", 0.2986, 0.9735, 0.5803], ["O", 0.7613, 0.1071, 0.9735], ["N", 0.9755, 0.4584, 0.4649], ["O", 0.8315, 0.0386, 0.5555], ["N", 0.7851, 0.1709, 0.3368], ["O", 0.4108, 0.9436, 0.9967], ["O", 0.709, 0.4579, 0.5484], ["O", 0.643, 0.8834, 0.8918], ["Si", 0.8754, 0.0388, 0.0032], ["Si", 0.3793, 0.6722, 0.8877], ["N", 0.2681, 0.8052, 0.1908], ["Si", 0.8157, 0.6055, 0.0026], ["Si", 0.2779, 0.6638, 0.1317], ["Si", 0.6813, 0.5036, 0.4249], ["O", 0.0233, 0.1489, 0.1926], ["O", 0.8226, 0.7732, 0.2385], ["O", 0.3704, 0.3875, 0.0459], ["Si", 0.227, 0.388, 0.3594], ["Si", 0.5216, 0.9074, 0.2958], ["O", 0.8088, 0.7489, 0.9899], ["O", 0.8834, 0.6165, 0.6128], ["O", 0.8685, 0.8482, 0.7294], ["O", 0.4051, 0.3491, 0.8218], ["O", 0.2544, 0.245, 0.654], ["O", 0.5584, 0.2491, 0.2896], ["O", 0.8899, 0.9294, 0.9143], ["O", 0.2417, 0.3317, 0.2397], ["O", 0.4932, 0.1822, 0.6945], ["Al", 0.1611, 0.9524, 0.6353], ["Al", 0.8738, 0.8318, 0.1187], ["O", 0.75, 0.2596, 0.1487], ["N", 0.3909, 0.9204, 0.3719], ["Si", 0.2313, 0.1943, 0.5183], ["N", 0.5382, 0.5419, 0.4225], ["Al", 0.7748, 0.8421, 0.8672], ["O", 0.4579, 0.7603, 0.829], ["Al", 0.0727, 0.9912, 0.4272], ["Al", 0.5009, 0.8953, 0.8699], ["Si", 0.8623, 0.1309, 0.4476], ["Al", 0.1386, 0.8933, 0.1562], ["N", 0.0764, 0.7462, 0.8589], ["N", 0.8648, 0.9844, 0.1331], ["O", 0.7349, 0.2257, 0.6032], ["O", 0.6428, 0.3986, 0.7584], ["O", 0.8809, 0.1254, 0.7527], ["Al", 0.0127, 0.1204, 0.8183], ["N", 0.9931, 0.1098, 0.9699], ["Si", 0.6841, 0.4252, 0.8835], ["O", 0.1054, 0.6267, 0.6397], ["Si", 0.4453, 0.4135, 0.939], ["Al", 0.3185, 0.068, 0.0079], ["O", 0.5463, 0.0292, 0.2404]]}, "structure_after_r2scan": {"lattice_angstrom": [[11.71, 0.125, 0.165], [0.125, 11.913, -0.248], [0.165, -0.248, 11.737]], "sites_fractional": [["Al", 0.3308, 0.4798, 0.7575], ["Al", 0.742, 0.7786, 0.3546], ["O", 0.4677, 0.9666, 0.7515], ["Al", 0.4575, 0.26, 0.4095], ["N", 0.3715, 0.4054, 0.4006], ["O", 0.7577, 0.5359, 0.8937], ["O", 0.5203, 0.0168, 0.5381], ["Si", 0.7765, 0.1183, 0.6758], ["Si", 0.531, 0.0519, 0.6745], ["O", 0.9334, 0.0438, 0.3827], ["Si", 0.4584, 0.4562, 0.5114], ["O", 0.3708, 0.1536, 0.1174], ["Al", 0.9938, 0.5268, 0.6155], ["N", 0.0277, 0.3825, 0.6541], ["N", 0.3554, 0.155, 0.4555], ["N", 0.1591, 0.3043, 0.46], ["Al", 0.6622, 0.3449, 0.6136], ["Si", 0.1629, 0.7063, 0.7459], ["N", 0.3676, 0.7011, 0.0172], ["Si", 0.706, 0.2798, 0.281], ["O", 0.1801, 0.0153, 0.0767], ["O", 0.9573, 0.5861, 0.9874], ["O", 0.1343, 0.0922, 0.5261], ["O", 0.6643, 0.0567, 0.7146], ["Si", 0.3914, 0.0148, 0.487], ["Si", 0.2714, 0.8504, 0.3318], ["O", 0.1671, 0.509, 0.3555], ["O", 0.2286, 0.7594, 0.4196], ["Al", 0.1197, 0.7491, 0.5239], ["O", 0.2778, 0.6397, 0.7891], ["O", 0.074, 0.9951, 0.7614], ["Al", 0.4064, 0.8313, 0.0888], ["Al", 0.5132, 0.1499, 0.1648], ["O", 0.1693, 0.2294, 0.0465], ["O", 0.0305, 0.8112, 0.0964], ["Al", 0.8926, 0.8947, 0.5867], ["O", 0.5758, 0.204, 0.044], ["O", 0.9631, 0.5293, 0.2483], ["Si", 0.1295, 0.3322, 0.735], ["Si", 0.0299, 0.5353, 0.3635], ["O", 0.5123, 0.8209, 0.1836], ["O", 0.3557, 0.5915, 0.2179], ["O", 0.5312, 0.3337, 0.5261], ["Al", 0.0016, 0.8775, 0.8184], ["O", 0.946, 0.2274, 0.502], ["Al", 0.4286, 0.5257, 0.3163], ["O", 0.7648, 0.5647, 0.1154], ["Si", 0.0216, 0.3378, 0.5144], ["O", 0.1948, 0.8075, 0.6623], ["O", 0.3123, 0.1239, 0.8767], ["N", 0.0434, 0.8905, 0.5375], ["N", 0.7213, 0.419, 0.309], ["O", 0.1519, 0.9381, 0.3118], ["Si", 0.0837, 0.1339, 0.0789], ["O", 0.1962, 0.4362, 0.7869], ["Al", 0.8146, 0.5313, 0.2459], ["O", 0.167, 0.6191, 0.0819], ["O", 0.0911, 0.2403, 0.8181], ["O", 0.3953, 0.4964, 0.6263], ["Al", 0.2871, 0.2832, 0.1088], ["Al", 0.3549, 0.2079, 0.7718], ["Al", 0.8852, 0.0937, 0.2469], ["O", 0.419, 0.5331, 0.872], ["Si", 0.71, 0.2198, 0.0231], ["O", 0.6248, 0.8646, 0.3661], ["Si", 0.8657, 0.6654, 0.4888], ["Al", 0.0631, 0.6838, 0.0008], ["O", 0.0046, 0.667, 0.4312], ["O", 0.5741, 0.4247, 0.9622], ["O", 0.7586, 0.3155, 0.9418], ["O", 0.8235, 0.8005, 0.4904], ["N", 0.7663, 0.6206, 0.3913], ["O", 0.3001, 0.9791, 0.5826], ["O", 0.7599, 0.1013, 0.9707], ["N", 0.974, 0.4606, 0.4668], ["O", 0.8328, 0.0374, 0.565], ["N", 0.7775, 0.1768, 0.3475], ["O", 0.4109, 0.938, 0.9892], ["O", 0.7093, 0.4598, 0.5446], ["O", 0.6468, 0.8786, 0.8846], ["Si", 0.873, 0.0358, 0.0101], ["Si", 0.3852, 0.6689, 0.881], ["N", 0.2713, 0.8064, 0.1876], ["Si", 0.822, 0.6029, 0.9985], ["Si", 0.284, 0.6638, 0.1284], ["Si", 0.6799, 0.5071, 0.423], ["O", 0.0202, 0.1437, 0.2023], ["O", 0.8314, 0.7704, 0.2393], ["O", 0.3675, 0.3856, 0.0449], ["Si", 0.229, 0.3846, 0.3645], ["Si", 0.5244, 0.9107, 0.2885], ["O", 0.8094, 0.7448, 0.989], ["O", 0.8789, 0.6247, 0.6152], ["O", 0.8744, 0.8504, 0.7305], ["O", 0.3967, 0.3451, 0.8206], ["O", 0.242, 0.246, 0.6602], ["O", 0.5571, 0.2507, 0.2868], ["O", 0.8927, 0.923, 0.9223], ["O", 0.2471, 0.325, 0.2436], ["O", 0.4761, 0.1758, 0.6906], ["Al", 0.1609, 0.9553, 0.6333], ["Al", 0.8747, 0.8336, 0.1202], ["O", 0.7575, 0.2469, 0.1515], ["N", 0.3917, 0.9222, 0.3679], ["Si", 0.2277, 0.1947, 0.5212], ["N", 0.5349, 0.5427, 0.425], ["Al", 0.7815, 0.836, 0.8677], ["O", 0.4663, 0.751, 0.82], ["Al", 0.0651, 0.9962, 0.4289], ["Al", 0.5048, 0.8871, 0.861], ["Si", 0.8487, 0.1422, 0.4629], ["Al", 0.14, 0.8955, 0.1564], ["N", 0.0817, 0.7523, 0.8583], ["N", 0.8561, 0.9854, 0.1396], ["O", 0.7435, 0.2176, 0.5877], ["O", 0.6592, 0.3803, 0.7559], ["O", 0.876, 0.1366, 0.7604], ["Al", 0.0081, 0.1271, 0.8258], ["N", 0.9902, 0.1068, 0.9772], ["Si", 0.6911, 0.4173, 0.8831], ["O", 0.1074, 0.6304, 0.6349], ["Si", 0.4427, 0.4112, 0.936], ["Al", 0.3178, 0.0621, 0.004], ["O", 0.5447, 0.0325, 0.2375]]}, "run_times": ["r²SCAN and HSE06 on the channel's crystal in our DFT code (4 atoms): 11 s on 16 vCPUs (Intel Xeon).", "melt, quench and vibrations of the glass with PET-MAD, 6 runs (124 atoms): 2,225 to 3,241 s each on 4 vCPUs (AMD EPYC).", "r²SCAN relaxation of the glass in our DFT code, 6 runs (124 atoms): 115 to 308 s each on 16 vCPUs (AMD EPYC, Intel Xeon).", "levels of the glass in our DFT code, once with HSE06 and twice with dielectric-dependent PBE0, 6 runs (124 atoms): 202 to 381 s each on 16 vCPUs (AMD EPYC, Intel Xeon).", "melt and quench of the insulator on the channel with PET-MAD, 10 runs (306 atoms): 886 to 4,164 s each on 16 vCPUs (AMD EPYC, Intel Xeon).", "r²SCAN relaxation of the stack in our DFT code, 10 runs (396 atoms): 277 to 1,438 s each on 16 vCPUs (AMD EPYC, Intel Xeon)."]}